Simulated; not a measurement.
{"formula": "SiSeS", "space_group": "P2_1/c", "property": "infrared spectrum", "method": {"name": "r²SCAN+rVV10, from the harmonic vibrations at Γ and the Born charges, with the response to a field in r²SCAN", "program": "dft", "known_error": "In our tests of r²SCAN on 200 measured infrared and Raman lines of 41 crystals, half of the frequencies were within 1.6% and nine in ten within 7%, soft ones worst, but no intensity was compared with a measurement."}, "notes": ["By symmetry, the optical modes are 9Ag + 9Bg, seen in Raman spectra alone; and 8Au + 7Bu, seen in infrared spectra alone.", "Only a few kinds of bond are examined in naming a mode's motion, so it may also stretch others.", "The lines are at their harmonic, transverse frequencies. Stability away from Γ wasn't calculated. Intensities are areas, averaged over directions and for a mole of the formula as it's written. A relative one has the largest as 100, and is null where symmetry forbids the line. Brackets give the direction of the field that is absorbed. Only the main shares of the kinetic energy are given.", "The remaining notes are on the crystal's structure and ground state.", "The gap in r²SCAN+rVV10 is typically 20 to 30% too narrow, by our tests."], "structure": {"cell": {"a": 6.657, "b": 7.685, "c": 6.173, "beta": 108.12}, "sites": [["Si", "4e", 0.1267, 0.1316, 0.1242], ["Se", "4e", 0.2684, 0.129, 0.5122], ["S", "4e", 0.2099, 0.6148, 0.5143]], "relaxed_in": "r²SCAN+rVV10", "starting_structure": "a calculated one, made by putting other elements into a structure from the Materials Project or the Crystallography Open Database and relaxing it with the learned potential PET-OMat"}, "values": {"infrared_active_lines": 15, "strongest_line_cm-1": 378, "its_intensity_km_per_mol": 353, "total_intensity_km_per_mol": 961, "highest_polar_longitudinal_frequency_cm-1": 599, "lines": [{"frequency_cm-1": 58, "symmetry": "Ag", "relative_intensity": null, "raman_active": true, "kinetic_energy": "Se 83%"}, {"frequency_cm-1": 68, "symmetry": "Bg", "relative_intensity": null, "raman_active": true, "kinetic_energy": "Se 78%, S 21%"}, {"frequency_cm-1": 76, "symmetry": "Au (∥ b)", "relative_intensity": 0, "raman_active": false, "kinetic_energy": "Se 82%"}, {"frequency_cm-1": 83, "symmetry": "Bu (⊥ b)", "relative_intensity": 0, "raman_active": false, "kinetic_energy": "Se 68%, S 23%"}, {"frequency_cm-1": 93, "symmetry": "Ag", "relative_intensity": null, "raman_active": true, "kinetic_energy": "Se 64%, S 21%"}, {"frequency_cm-1": 103, "symmetry": "Au (∥ b)", "relative_intensity": 0, "raman_active": false, "kinetic_energy": "S 45%, Si 35%, Se 20%"}, {"frequency_cm-1": 115, "symmetry": "Bg", "relative_intensity": null, "raman_active": true, "kinetic_energy": "Se 49%, S 36%"}, {"frequency_cm-1": 121, "symmetry": "Ag", "relative_intensity": null, "raman_active": true, "kinetic_energy": "S 72%, Se 23%"}, {"frequency_cm-1": 137, "symmetry": "Au (∥ b)", "relative_intensity": 0, "raman_active": false, "kinetic_energy": "S 59%, Se 27%"}, {"frequency_cm-1": 140, "symmetry": "Bu (⊥ b)", "relative_intensity": 0, "raman_active": false, "kinetic_energy": "S 48%, Si 31%, Se 22%"}, {"frequency_cm-1": 142, "symmetry": "Bg", "relative_intensity": null, "raman_active": true, "kinetic_energy": "S 61%, Se 32%"}, {"frequency_cm-1": 150, "symmetry": "Ag", "relative_intensity": null, "raman_active": true, "kinetic_energy": "Se 58%, S 24%, Si 18%"}, {"frequency_cm-1": 184, "symmetry": "Bu (⊥ b)", "relative_intensity": 3, "raman_active": false, "kinetic_energy": "S 65%, Se 30%"}, {"frequency_cm-1": 184, "symmetry": "Bg", "relative_intensity": null, "raman_active": true, "kinetic_energy": "Se 50%, S 27%, Si 23%"}, {"frequency_cm-1": 198, "symmetry": "Ag", "relative_intensity": null, "raman_active": true, "kinetic_energy": "Se 37%, S 34%, Si 29%"}, {"frequency_cm-1": 203, "symmetry": "Au (∥ b)", "relative_intensity": 0, "raman_active": false, "kinetic_energy": "Se 50%, S 42%"}, {"frequency_cm-1": 204, "symmetry": "Bg", "relative_intensity": null, "raman_active": true, "kinetic_energy": "Se 66%, Si 17%, S 17%"}, {"frequency_cm-1": 267, "symmetry": "Bu (⊥ b)", "relative_intensity": 0, "raman_active": false, "kinetic_energy": "S 50%, Se 42%"}, {"frequency_cm-1": 281, "symmetry": "Au (∥ b)", "relative_intensity": 0, "raman_active": false, "kinetic_energy": "Se 47%, S 43%"}, {"frequency_cm-1": 365, "symmetry": "Ag", "relative_intensity": null, "raman_active": true, "kinetic_energy": "S 47%, Si 40%", "motion": "stretches Si–Se"}, {"frequency_cm-1": 367, "symmetry": "Bg", "relative_intensity": null, "raman_active": true, "kinetic_energy": "S 65%, Si 25%"}, {"frequency_cm-1": 371, "symmetry": "Ag", "relative_intensity": null, "raman_active": true, "kinetic_energy": "Si 59%, S 23%, Se 19%", "motion": "stretches Si–Se"}, {"frequency_cm-1": 378, "symmetry": "Bu (⊥ b)", "relative_intensity": 100, "raman_active": false, "kinetic_energy": "Si 78%, Se 21%", "motion": "stretches Si–Se"}, {"frequency_cm-1": 433, "symmetry": "Bg", "relative_intensity": null, "raman_active": true, "kinetic_energy": "Si 61%, S 37%", "motion": "stretches Si–S"}, {"frequency_cm-1": 435, "symmetry": "Ag", "relative_intensity": null, "raman_active": true, "kinetic_energy": "Si 58%, S 42%", "motion": "stretches Si–S"}, {"frequency_cm-1": 435, "symmetry": "Au (∥ b)", "relative_intensity": 48, "raman_active": false, "kinetic_energy": "Si 72%, S 22%", "motion": "stretches Si–Se and Si–S"}, {"frequency_cm-1": 448, "symmetry": "Au (∥ b)", "relative_intensity": 66, "raman_active": false, "kinetic_energy": "Si 80%", "motion": "stretches Si–Se"}, {"frequency_cm-1": 452, "symmetry": "Bg", "relative_intensity": null, "raman_active": true, "kinetic_energy": "Si 85%", "motion": "stretches Si–Se"}, {"frequency_cm-1": 513, "symmetry": "Bu (⊥ b)", "relative_intensity": 30, "raman_active": false, "kinetic_energy": "Si 69%, S 29%", "motion": "stretches Si–S"}, {"frequency_cm-1": 544, "symmetry": "Bg", "relative_intensity": null, "raman_active": true, "kinetic_energy": "Si 66%, S 31%", "motion": "stretches Si–S"}, {"frequency_cm-1": 556, "symmetry": "Ag", "relative_intensity": null, "raman_active": true, "kinetic_energy": "Si 68%, S 30%", "motion": "stretches Si–S"}, {"frequency_cm-1": 572, "symmetry": "Au (∥ b)", "relative_intensity": 7, "raman_active": false, "kinetic_energy": "Si 59%, S 41%", "motion": "stretches Si–S"}, {"frequency_cm-1": 589, "symmetry": "Bu (⊥ b)", "relative_intensity": 17, "raman_active": false, "kinetic_energy": "Si 61%, S 39%", "motion": "stretches Si–S"}]}, "ground_state": {"method": "r²SCAN+rVV10", "program": "dft", "energy_above_hull_meV_per_atom": 5, "magnetic_order": "none"}, "notes_on_the_results": {"notes": ["The Born charges, as means over directions and each element's atoms, are 2.38 for Si, −1.18 for Se and −1.20 for S. A line's dipole needn't follow from the mean Born charges, since their principal values run from 0.97 to 3.22 for Si, from −2.26 to −0.29 for Se and from −1.98 to −0.80 for S."]}, "run_times": {"this_property": ["r²SCAN+rVV10 finite-difference Γ-point phonons with their ground state (12 atoms, 36 k-points): 5 s on one H100 GPU.", "r²SCAN DFPT permittivity and Born charges with their ground state (12 atoms, 36 k-points, further k-points of its own for the field's response): 16 s on 16 vCPUs (AMD EPYC).", "Together these used 4.3 vCPU-minutes and 5 s of an H100."]}}